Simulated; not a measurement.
{"formula": "Ti2RhPdCu2Al2", "space_group": "P-4m2", "property": "Bader charges", "method": {"name": "r²SCAN, with Bader's analysis of the density", "program": "our DFT code", "known_error": "In our tests on over 100 crystals, our DFT code's and VASP's mean charges of an element differed by 0.01 e in the median, and by about 0.3 e at most, in perchlorates, where our DFT code's match a calculation with all the electrons."}, "notes": ["A Bader charge is not an oxidation state: in a salt it's usually smaller, and in an alloy it also counts how the atoms share the space.", "Our own script averages the atoms' charges, and gives any maximum of the density on a bond between two like atoms of a non-metal or metalloid to those atoms.", "Electrons between the atoms, as in an electride, count as an atom's unless the density has a maximum there."], "values": {"mean_charges_e": {"Ti": 1.44, "Rh": -2.26, "Pd": -1.99, "Cu": -0.8, "Al": 1.48}, "mean_basin_volumes_Å3": {"Ti": 9.7, "Rh": 23.3, "Pd": 22.5, "Cu": 15.4, "Al": 8.0}}, "structure": {"cell": {"a": 4.293, "c": 6.086}, "sites": [["Ti", "2g", 0, 0.5, 0.2442], ["Rh", "1a", 0, 0, 0], ["Pd", "1c", 0.5, 0.5, 0.5], ["Cu", "1b", 0.5, 0.5, 0], ["Cu", "1d", 0, 0, 0.5], ["Al", "2g", 0, 0.5, 0.7512]], "relaxed_in": "r²SCAN", "starting_structure": "a calculated one from the Open Quantum Materials Database"}, "ground_state": {"method": "r²SCAN", "program": "our DFT code", "energy_above_hull_meV_per_atom": 21, "magnetic_order": "none"}, "run_times": {"this_property": ["Our DFT code, r²SCAN single point with Bader charges (8 atoms, 768 k-points): 49 s on 4 vCPUs (AMD EPYC)."]}}